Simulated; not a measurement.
{"formula": "Fe2Ni6Au", "space_group": "C2/m", "property": "orbital make-up of the electronic states", "method": {"name": "r²SCAN, with Löwdin's projections of the states", "program": "our DFT code", "known_error": "In our tests on 61 crystals, our DFT code and VASP agreed within 0.05 eV on a centre and 1 point on a share nine times in ten, but another choice of orbitals often changes a share by 10 to 60% of itself, and typically moves a centre by 0.1 eV, or by 0.3 for an early metal's d and 0.7 for a metal's p."}, "notes": ["Our DFT code projects the states on free atoms' orbitals, made orthogonal by Löwdin's method, and our own script averages over energy, so counts and shares are approximate.", "A shell's centre is the mean energy of the middle 80% of its filled states, over all its element's atoms, and its marks are the means around their 10% and 90% points. Its count includes its share of the bonds, so a formally empty shell has one too.", "Energies are from the Fermi level, and states are counted down to −12 eV. A shell may have gaps between its marks, so its centre is a mean and needn't be a level. Weight in a distant band can pull a mark far out, and the centre too.", "Densities of states are of both spins, and are converged to about 5%, except beside narrow peaks and in dips. Those at the Fermi level are averaged over about 0.1 eV, so beside a steep edge they take in its tail.", "The rest of the states lies in shells that aren't named, such as most elements' outer s, or in no orbital, as between the atoms. Most metals' empty p shells aren't projected on, so their neighbours' counts and shares take in part of that weight.", "These states are calculated without spin–orbit coupling, which would split Au 5d.", "The remaining notes are on the crystal's structure and ground state.", "r²SCAN puts the magnetic metals Cr, Fe and Co too low in energy beside many of their compounds, so one that has been made can seem unstable, most of all where that element is among its competing phases.", "r²SCAN can give a metal moments that are too large, or that the real one lacks, and can choose the wrong order."], "structure": {"cell": {"a": 7.995, "b": 3.592, "c": 7.65, "beta": 107.65}, "sites": [["Fe", "4i", 0.3196, 0, 0.762], ["Ni", "4i", 0.0037, 0, 0.344], ["Ni", "4i", 0.3358, 0, 0.4496], ["Ni", "4i", 0.3365, 0, 0.126], ["Au", "2a", 0, 0, 0]], "relaxed_in": "r²SCAN", "starting_structure": "a calculated one from the Alexandria database"}, "values": {"filled_shells": {"Fe 3d": {"electrons_per_atom": 6.6, "centre_eV": -3.49, "lower_mark_eV": -5.5, "upper_mark_eV": -1.2}, "Ni 3d": {"electrons_per_atom": 8.8, "centre_eV": -2.19, "lower_mark_eV": -4.2, "upper_mark_eV": -0.8}, "Au 5d": {"electrons_per_atom": 9.6, "centre_eV": -5.59, "lower_mark_eV": -6.7, "upper_mark_eV": -2.5}}, "states_at_the_fermi_level_per_eV_per_atom": 0.75, "mean_states_per_eV_per_atom_in_ranges_from_the_fermi_level": {"−1.5 to 0 eV": 1.5, "−0.3 to 0 eV": 0.82, "0 to 0.3 eV": 0.83, "0 to 1.5 eV": 0.84}, "shares_at_the_fermi_level_percent": {"Ni 3d": 69, "Fe 3d": 14, "Au 5d": 3, "the rest": 15}, "states_at_the_fermi_level_per_eV_per_atom_of_its_element": {"Fe 3d": 0.48, "Ni 3d": 0.77, "Au 5d": 0.17}}, "ground_state": {"method": "r²SCAN", "program": "our DFT code", "energy_above_hull_meV_per_atom": 93, "magnetic_order": "ferromagnetic"}, "notes_on_the_results": {"notes": ["Within 1.5 eV of the Fermi level the density of states, per eV and atom and averaged over about 0.1 eV, is highest (3.01) at −1.30 eV. Within 1.5 eV of the Fermi level it is lowest (0.54) at the upper end of that range."]}, "run_times": {"this_property": ["Our DFT code, r²SCAN single point with density of states (9 atoms, 605 k-points, 3,600-point k-mesh for the density of states, spin-polarised): 3.1 min on 16 vCPUs (Intel Xeon)."]}}